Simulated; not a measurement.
{"formula": "CaLa4Al2", "space_group": "R-3m", "property": "relaxed structure and formation energy", "method": {"name": "r²SCAN", "program": "dft", "known_error": "On alloys and other crystals with few anions or none in our tests, it missed measured formation enthalpies by 0.05 eV per atom and volumes by 1.5% on average. Its competing phases and elements may have used any of our builds. Put on one zero, their energies agreed within 0.13 meV per atom in nine of ten, but about one magnetic run in fifty ended in another state."}, "notes": ["A learned potential took the relaxation's first steps, and DFT finished it. No distortion of lower symmetry was looked for, except any that an order of spins or orbitals brings, so the crystal may be unstable against one.", "The hull is built from a list of measured and predicted phases of these elements, in the same method. Most of those were relaxed by a learned potential and then loosely by DFT, which in a few left the potential's cell as it was.", "The states at the Fermi level are averaged over about 0.1 eV.", "A label such as La1 counts that element's sites, in the structure's order.", "The formation energy is relative to fcc Ca, double hcp La and fcc Al.", "Our list of phases has no other structure of this formula, so none was compared."], "values": {"formation_energy_eV_per_atom": -0.221, "energy_above_hull_meV_per_atom": 67, "cohesive_energy_eV_per_atom": 3.79, "band_gap_eV": 0.0, "states_at_fermi_level_per_eV_per_atom": 0.73, "unenhanced_sommerfeld_coefficient_mJ_per_K2_per_mol_of_atoms": 1.73, "density_g_per_cm3": 4.85, "volume_Å3_per_atom": 31.8, "magnetic_order": "none", "dimensions_of_bonding": 3, "is_polar": false, "nearest_neighbours_Å": {"La–Al": 3.14, "Ca–La": 3.56}, "neighbours": {"Ca": "8 La (6 at 3.56 and 2 at 3.76 Å) and 6 Al at 3.58 Å", "La1": "4 Al (1 at 3.20 and 3 at 3.75 Å), 6 La (3 at 3.35 and 3 at 3.77 Å) and 1 Ca at 3.76 Å", "La2": "4 Al (3 at 3.14 and 1 at 3.39 Å), 3 Ca at 3.56 Å and 3 La at 3.77 Å", "Al": "8 La at 3.14 to 3.75 Å and 3 Ca at 3.58 Å"}, "lowest_mixture_of_other_formulas": [{"formula": "La3Al", "space_group": "P6_3/mmc", "share_of_atoms": 0.571, "formation_energy_eV_per_atom": -0.259, "structure_is_from": "the Materials Project"}, {"formula": "CaLaAl", "space_group": "P6_3/mmc", "share_of_atoms": 0.429, "formation_energy_eV_per_atom": -0.328, "structure_is_from": "OQMD"}], "energy_above_that_mixture_meV_per_atom": 67}, "structure": {"cell": {"a": 5.443, "c": 26.032}, "sites": [["Ca", "3a", 0, 0, 0], ["La", "6c", 0, 0, 0.1444], ["La", "6c", 0, 0, 0.3976], ["Al", "6c", 0, 0, 0.2674]], "relaxed_in": "r²SCAN", "before_relaxation": {"source": "a calculated one from the Alexandria database", "space_group": "R-3m", "cell": {"a": 5.438, "c": 25.928}, "sites": [["Ca", "3a", 0, 0, 0], ["La", "6c", 0, 0, 0.1433], ["La", "6c", 0, 0, 0.3977], ["Al", "6c", 0, 0, 0.2668]]}}, "notes_on_the_results": {"notes": ["No lower state came from starting with parallel or opposed spins. The first, coarse run had moments, which died in the relaxation."]}, "run_times": {"relaxation_and_ground_state": ["The learned potential PET-MAD, first guess at the structure, which DFT may not use (7 atoms): 12 s on 4 vCPUs (Intel Xeon).", "r²SCAN single point, 8 runs (7 atoms): from 8 s (49 k-points, spin-polarised) to 27 s (196 k-points, spin-polarised, light settings) on 4 vCPUs (AMD EPYC), summing to 1.9 min.", "r²SCAN single point, 4 runs (14 atoms, spin-polarised, light settings): from 10 s (98 k-points) to 16 s (100 k-points) on 16 vCPUs (AMD EPYC), summing to 49 s.", "r²SCAN relaxation, 2 runs (7 atoms, 196 k-points, spin-polarised, 6 steps): 15 to 16 s each on 16 vCPUs (AMD EPYC).", "r²SCAN single point with band energies (7 atoms, 196 k-points, bands at 98 k-points): 22 s on 4 vCPUs (AMD EPYC).", "Together these used 31 vCPU-minutes."]}}